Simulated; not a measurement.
{"property": "capture of carriers at a defect's level", "host": "wurtzite ZnO", "formula": "ZnO", "space_group": "P6_3mc", "defect": "Cr on a site of Zn", "symbol": "Cr_Zn", "level": "(+2/+1)", "series": ["Capture at the levels of Cr_Zn in wurtzite ZnO", "Capture at the (+2/+1) level of Cr_Zn in wurtzite ZnO, alone and with a neighbouring defect", "Capture at the (+2/+1) level of defects on a site of Zn in wurtzite ZnO", "Capture at the (+2/+1) level of Cr on a cation's site, in several hosts"], "method": "Every value is calculated by DFT, and not measured, in our plane-wave PAW DFT code. Each is under its method's name: the screened hybrid HSE06; DD-r²SCAN, which is r²SCAN with a share of 1/ε∞ = 0.229 of unscreened exact exchange; the middle-range hybrid HISS; or plain r²SCAN, whose gap is too narrow. The cell has 140 sites, on r²SCAN's lattice, with one mean-value k-point and smooth cutoffs centred on 510 eV (HSE06 and HISS) and 540 eV (DD-r²SCAN and r²SCAN). Each charge's start came from a search of many sites, shapes and spins in r²SCAN and HSE06. HSE06 relaxed those starts. To find two states that a downhill path joins, one charge's structure is then given the other charge and relaxed. Each method relaxed both states at those spins, and followed each along the line through the minima, with closed shells kept unpolarised. Lower electronic states were searched for at both minima's structures, and not at the other points. The points take a looser SCF tolerance than the default, which moved a test's energy by under 0.2 meV. Where the carrier leaves its orbital on the defect, the difference of the two curves is extended as a straight line. Levels have Kumagai and Oba's correction (Phys. Rev. B 89, 195205), and count from that method's own band edges. The ions beyond the cell are added, as a second vibration that a point charge displaces, to the relaxation energies, Huang–Rhys factors, light, barriers and cross-sections. Cross-sections follow Alkauskas, Yan and Van de Walle (Phys. Rev. B 90, 075202), on each method's anharmonic curves. All take HSE06's electron–phonon coupling with the bands within 26 meV of the edge, uncorrected for the cell's charge, and a point charge's Sommerfeld factor at HSE06's harmonic mean mass. That analysis is by our own code. There is no spin–orbit coupling, dispersion term, vibrational entropy or narrowing of the gap by vibrations.", "lab_check": {"result": "This kind missed most of the marks that were set before it was compared with measurements. Only its levels passed. The figures are HSE06's, mostly for Si, Ge and GaN, and no gate oxide or silicon nitride was checked.", "levels": "Passed in HSE06 and DD-r²SCAN, and missed in the other two. 55 of 57 were found, and missed by 0.13 eV on average (10% of the gap), and by up to 0.67. DD-r²SCAN's missed by 0.13, HISS's by 0.18 and r²SCAN's by 0.28. Differences within a host missed by 0.14 eV, which is 90% of their mean size, though those over 0.2 eV had the right sign in 93% of pairs. The only three in oxides (Ga₂O₃ and ZnO) were all about 0.4 eV too shallow (34 to 71% of their depth). HSE06's gaps of GaN and AlN are 8% too narrow, and the other hybrids' 5 to 16% too wide. Oxides' gaps may be further off.", "relaxation_energies": "Missed. 20 were too large by 0.17 eV on average (53% of the measured mean), as an offset and not a factor, and the other hybrids' were larger still. In GaN about 0.07 eV of that comes from how the measured ones are defined. Changes within a host were good to 28%, and those over 0.1 eV had the right sign in 96% of pairs. Ten phonon energies were 37% too low, largely as they leave out the ions beyond the cell.", "light": "Missed. All 16 energies were too low, by 0.45 eV on average (17%; DD-r²SCAN's missed by 12% and HISS's by 11%) and by up to 1.3 in ZnO, though changes over 0.2 eV within a host all had the right sign. Ten widths in GaN were within 11% on average, but their order was unreliable.", "cross_sections": "Missed badly. 30 of 44 got a value. The 16 that release under three times their relaxation energy were off by a median factor of 10, and by up to 10⁵. The other 14 were off by a median factor of about 6,000, and by up to 10¹⁰ or more, nearly all too low, as were all 7 at attractive centres.", "barriers": "Missed. The cross-sections' own had a value for only 11, which missed by 0.02 eV on average, or as much as their size. Of the 16 classical barriers on the curves, 8 were under 0.1 eV, and the rest were 0.12 to 2.3 eV. So a high barrier or a small cross-section here doesn't show that the real capture is slow."}, "known_error": "A random sample, of 69 levels of 25 defects, was repeated in HSE06 in a cell about twice as large, at one k-point. In gaps over 2 eV the levels moved by 0.3% of the gap on average, the relaxation energies by 1.5% of their mean and the barriers by 5% of theirs. In narrower gaps those were 1.3%, 7% and 27%, the last mostly in a few cases. Cross-sections typically moved under twofold, but at worst by over 10⁵ (in Ge). By the later, fuller set of those repeats, about one in nine distances between the minima, and one in seven Huang–Rhys factors, moved by 10% or more. Searching 26 crossings in all coordinates changed their barriers by about 20% of their mean, and lowered 5 by over 0.1 eV. In a small cell, VASP's HSE06 repeated 172 sums of the two relaxation energies to 0.3% of their mean in the wider gaps, and to 0.5% in the narrower. In one more it ended in another electronic state, and was 55% higher. A barrier that rests on an extended curve is rough. Searching 47 defects again, with three times the random moves, found a state that was over 0.1 eV lower at 5 of their 154 stable charges (3%), all in oxides.", "definitions": "Q is the mass-weighted distance along the straight line from the higher charge's minimum (x = 0) to the lower's (x = 1). A charge's relaxation energy is its energy at the other's structure above its own minimum. Its phonon energy is from the cell's curvature along Q about that minimum, and its Huang–Rhys factor counts the phonons in its relaxation. A barrier on the curves is the least classical energy at which the two states meet, with the carrier at its band's edge. Tunnelling or a crossing off the line can make a real activation energy far lower, and a repulsive centre's field adds to it. Marcus's is (released − λ)²/4λ, for the mean relaxation energy λ, where the two are within twofold. A capture is inverted if it releases more than the final charge's relaxation energy. Light's energies are vertical ones, between the level and that band's edge. They're given where they lie in the gap and both charges keep the carrier on the defect, and don't show that it glows. A width is at half height, for a Gaussian. It takes one vibration along the line for all those in the cell, and so is narrower than they would give wherever soft and stiff ones both take part. A cross-section is for direct capture by many phonons alone, into one final structure, and is the coefficient over √(3kT/m), with the density-of-states mass. It leaves out capture through excited or hydrogen-like states, other vibrations, Auger capture and light, so a real one can be far larger. The carrier is taken to be in its band, though many oxides trap holes by themselves. A host's atom between the sites, with an empty site beside it, has sometimes just swung aside by about 1 Å, with its bonds whole. A small v is a vacancy.", "band_gap_eV": {"HSE06": 2.54, "DD-r²SCAN": 3.35, "HISS": 3.46, "r²SCAN": 1.26}, "level_above_valence_band_eV": {"HSE06": 1.48, "DD-r²SCAN": 1.65, "HISS": 1.56, "r²SCAN": 0.92}, "distance_between_the_minima_u½Å": {"HSE06": 2.24, "DD-r²SCAN": 2.27, "HISS": 2.18, "r²SCAN": 2.28}, "longest_move_of_an_atom_Å": {"HSE06": 0.19, "DD-r²SCAN": 0.19, "HISS": 0.19, "r²SCAN": 0.19}, "part_of_each_relaxation_energy_from_ions_beyond_the_cell_eV": 0.21, "states": [{"charge": 2, "net_spin_μB": 2, "structure_in_HSE06": "One Cr lies on a 4-fold site of Zn, with 4 O at 1.78 to 1.79 Å.", "relaxation_energy_eV": {"HSE06": 1.24, "DD-r²SCAN": 1.3, "HISS": 1.38, "r²SCAN": 1.01}, "phonon_energy_meV": {"HSE06": 44, "DD-r²SCAN": 45, "HISS": 48, "r²SCAN": 38}, "Huang_Rhys_factor": {"HSE06": 26.0, "DD-r²SCAN": 27.0, "HISS": 27.0, "r²SCAN": 24.0}}, {"charge": 1, "net_spin_μB": 3, "structure_in_HSE06": "One Cr lies on a 4-fold site of Zn, with 4 O at 1.88 to 1.92 Å.", "relaxation_is_a_rough_one_from_an_extended_curve_in": "HSE06 and r²SCAN", "relaxation_energy_eV": {"HSE06": 1.3, "DD-r²SCAN": 1.39, "HISS": 1.49, "r²SCAN": 0.9}, "phonon_energy_meV": {"HSE06": 42, "DD-r²SCAN": 43, "HISS": 46, "r²SCAN": 36}, "Huang_Rhys_factor": {"HSE06": 29.0, "DD-r²SCAN": 31.0, "HISS": 31.0, "r²SCAN": 22.0}}], "electron_capture": {"reaction": "Cr_Zn(+2) + e⁻ → Cr_Zn(+1)", "centre": "attractive", "energy_released_eV": {"HSE06": 1.07, "DD-r²SCAN": 1.7, "HISS": 1.9, "r²SCAN": 0.34}, "barrier_rests_on_an_extended_curve_in": "HSE06, DD-r²SCAN, HISS and r²SCAN", "barrier_on_the_curves_eV": {"HSE06": 0.01, "DD-r²SCAN": 0.02, "HISS": 0.03}, "Marcus's_barrier_eV": {"HSE06": 0.01, "DD-r²SCAN": 0.02, "HISS": 0.04, "r²SCAN": 0.1}, "emitted_light_eV": {"DD-r²SCAN": 0.31, "HISS": 0.41}, "absorbed_light_that_frees_the_carrier_eV": {"HSE06": 2.31, "DD-r²SCAN": 3.0, "HISS": 3.29}, "doubts_on_the_cross_section": "The coupling along the line is very weak, as it is where symmetry forbids it, so other vibrations, or a band just past the edge, may carry the capture. An attractive centre often captures much faster through its hydrogen-like states.", "direct_multiphonon_cross_section_at_300_K_cm²": {"HSE06": 2.7e-16, "DD-r²SCAN": 2.8e-16, "HISS": 1.9e-16, "r²SCAN": 1.2e-17}, "its_range_among_the_hybrids_in_decades": 0.2, "in_HSE06": {"coupling_eV_per_u½Å": 0.0022, "coupling_taken_at": "Cr_Zn(+1)", "Sommerfeld_factor_at_300_K": 18.0, "coefficient_at_300_K_cm³_per_s": 6.3e-09, "cross_section_cm²": {"150 K": 5.7e-16, "450 K": 1.6e-16}, "its_activation_energy_near_300_K_eV": -0.03}}, "hole_capture": {"reaction": "Cr_Zn(+1) + h⁺ → Cr_Zn(+2)", "centre": "repulsive", "energy_released_eV": {"HSE06": 1.48, "DD-r²SCAN": 1.65, "HISS": 1.56, "r²SCAN": 0.92}, "barrier_on_the_curves_eV": {"HSE06": 0.01, "DD-r²SCAN": 0.03, "HISS": 0.01, "r²SCAN": 0.0}, "Marcus's_barrier_eV": {"HSE06": 0.01, "DD-r²SCAN": 0.02, "HISS": 0.0, "r²SCAN": 0.0}, "emitted_light_eV": {"HSE06": 0.24, "DD-r²SCAN": 0.35, "HISS": 0.18}, "absorbed_light_that_frees_the_carrier_eV": {"DD-r²SCAN": 3.04, "HISS": 3.05}, "no_cross_section": "No usable electron–phonon coupling was obtained."}, "agreement_between_methods": {"the_level_lies": {"in the gap's upper half": "HSE06 and r²SCAN", "in the gap's lower half": "DD-r²SCAN and HISS"}, "the_lower_barrier_on_the_curves_is": {"neither, within 0.05 eV or both too high": "HSE06, DD-r²SCAN and HISS", "the hole's": "r²SCAN"}, "the_electron's_capture_is": {"not inverted": "HSE06 and r²SCAN", "inverted": "DD-r²SCAN and HISS"}, "the_hole's_capture_is": {"inverted": "HSE06, DD-r²SCAN and HISS", "not inverted": "r²SCAN"}, "range_of_λ_among_the_hybrids_as_percent_of_its_mean": 13}, "atoms_in_HSE06": {"orbital_that_takes_the_carrier": "By Löwdin's projections at x = 0.5 and one k-point, which can make like atoms differ, it has 65% on Cr1 (mostly d), 12% on O3 (mostly p) and 12% on O2 (mostly p), and 1% on the half of the atoms that is furthest from the defect.", "bonds_and_near_distances_that_change_most_Å_from_+2_to_+1": ["O3–Cr1 1.779 → 1.917", "O2–Cr1 1.779 → 1.915", "Zn2–O3 2.114 → 1.991", "O2–Zn1 2.114 → 1.991", "O1–Cr1 1.779 → 1.877", "O4–Cr1 1.789 → 1.884"], "columns": "atom | place at x = 0, in Å from the defect's middle | move to x = 1, in Å | moments at x = 0 and 1, in μB | Bader charges likewise", "nearest_atoms": ["Cr1 | 0.00 0.00 0.00 | 0.00 -0.05 -0.06 | 1.81 2.70 | 2.05 1.85", "O1 | 0.00 1.69 -0.55 | 0.00 0.06 -0.03 | 0.03 0.05 | -1.21 -1.28", "O2 | 1.47 -0.85 -0.55 | 0.19 -0.03 -0.02 | 0.03 0.06 | -1.21 -1.31", "O3 | -1.47 -0.85 -0.55 | -0.19 -0.03 -0.02 | 0.03 0.06 | -1.21 -1.31", "O4 | 0.00 0.00 1.79 | 0.00 -0.03 0.04 | 0.04 0.04 | -1.21 -1.28", "Zn1 | 3.29 0.03 0.04 | 0.02 -0.01 0.00 | 0.00 0.01 | 1.31 1.31", "Zn2 | -3.30 0.03 0.04 | -0.02 -0.01 0.00 | 0.00 0.01 | 1.31 1.31"]}, "curves_in_HSE06": {"columns": "x | Q in u½Å | the cell's energy in eV above its own minimum, of Cr_Zn(+2) | of Cr_Zn(+1). Brackets mark a point that the curve leaves out, as one charge's electrons are changing their state there or before it, and a dash one that wasn't obtained.", "points": ["-1.40 | -3.13 | 2.613 | –", "-1.05 | -2.34 | 1.413 | –", "-0.70 | -1.57 | 0.613 | –", "-0.35 | -0.79 | 0.152 | (1.277)", "0.00 | 0.00 | 0.000 | (1.053)", "0.25 | 0.56 | 0.070 | 0.613", "0.50 | 1.12 | 0.274 | 0.271", "0.75 | 1.68 | 0.598 | 0.067", "1.00 | 2.24 | 1.030 | 0.000", "1.36 | 3.04 | 1.813 | 0.134", "1.77 | 3.95 | (2.567) | 0.590", "2.19 | 4.90 | – | 1.388", "2.65 | 5.93 | – | 2.586"]}, "host_crystal": {"primitive_cell_Å": ["3.2354 0.0000 0.0000", "-1.6177 2.8020 0.0000", "0.0000 0.0000 5.2115"], "supercell_matrix": [[2, 4, -1], [1, -3, -1], [-4, -3, -1]], "nearest_image_Å": 12.4, "means_over_directions_in_r²SCAN": {"optical_permittivity": 4.36, "static_permittivity": 9.08, "mean_longitudinal_optical_phonon_meV": 70}, "masses_of_one_band_and_valley_in_HSE06": {"electron": {"density_of_states": 0.25, "harmonic_mean": 0.25}, "hole": {"density_of_states": 1.7, "harmonic_mean": 0.7}}}, "run_times": ["HSE06 relaxation and search for lower electronic states in our DFT code, 3 runs (140 atoms): 26 to 68 s each on one H100.", "HSE06 in our DFT code: both charges' relaxations, the points of both curves, and the searches for lower electronic states (140 atoms): 224 s on one H100.", "HSE06 relaxation of the perfect supercell, and band edges in the primitive cell, in our DFT code (140 atoms): 13 s on one H200.", "HSE06 electron–phonon couplings with the band edges in our DFT code (140 atoms): 156 s on one H100.", "DD-r²SCAN in our DFT code: both charges' relaxations, the points of both curves, and the searches for lower electronic states (140 atoms): 320 s on one H100.", "DD-r²SCAN relaxation of the perfect supercell, and band edges in the primitive cell, in our DFT code (140 atoms): 17 s on one H200.", "HISS in our DFT code: both charges' relaxations, the points of both curves, and the searches for lower electronic states (140 atoms): 330 s on one H100.", "HISS relaxation of the perfect supercell, and band edges in the primitive cell, in our DFT code (140 atoms): 26 s on one H200.", "r²SCAN in our DFT code: both charges' relaxations, the points of both curves, and the searches for lower electronic states (140 atoms): 1,332 s on 32 vCPUs (Intel Xeon Platinum 8488C).", "r²SCAN relaxation of the perfect supercell, and band edges in the primitive cell, in our DFT code (140 atoms): 12 s on 32 vCPUs (AMD EPYC)."]}